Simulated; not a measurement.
{"formula": "LaNbO4", "space_group": "C2/c", "property": "the electronic and static permittivities, Born charges and optical vibrations at Γ", "method": {"name": "the dielectric response, starting from the crystal as relaxed in HSE06+D3", "program": "our DFT code", "run_in": "HSE06+D3", "as_run": ["Our DFT code calculated the response to a field and the vibrations at Γ by perturbation theory in HSE06+D3, for the relaxed crystal. The force constants come from a coarser k-mesh than usual, and are corrected by the change that r²SCAN shows between the two."], "by_quantity": ["birefringence: HSE06+D3, of the electrons alone, at long wavelengths; in size", "refractive index: HSE06+D3, of the electrons alone, at long wavelengths"], "in_general": "Perturbation theory gives the electronic permittivity and, except in most magnets, the Born charges. Where it can't take the ground state's functional, another stands in. Harmonic vibrations give the ions' part. Against measurements, r²SCAN's electronic permittivity was typically 5% off (HSE06's 2%), at worst 31% high or 66% low, and the top frequency 3%. Across 120 crystals, r²SCAN's static permittivity was typically 4% off below 20, and 21% above. Our DFT code gives the electrons' response and force constants. A repeat uses VASP. Our own scripts take slopes where runs give only forces or Berry phases, impose symmetry and sum rules, find the modes, and apply Gonze and Lee's formulas."}, "notes": ["Our DFT code calculated the response to a field and the vibrations at Γ by perturbation theory in HSE06+D3, for the relaxed crystal. The force constants come from a coarser k-mesh than usual, and are corrected by the change that r²SCAN shows between the two."], "structure": {"cell": {"a": 7.241, "b": 11.366, "c": 5.142, "beta": 130.38}, "sites": [["La", "4e", 0, 0.1303, 0.25], ["Nb", "4e", 0, 0.6016, 0.25], ["O", "8f", 0.1489, 0.2953, 0.6619], ["O", "8f", 0.2345, 0.4679, 0.1895]], "relaxed_in": "HSE06+D3", "starting_structure": "a measured one from the Crystallography Open Database"}, "values": {"electronic_permittivity": 4.24, "static_permittivity": 22.1, "refractive_index": 2.059, "birefringence": 0.096, "lowest_optical_vibration_at_Γ_in_cm⁻¹": 117, "highest_vibration_at_Γ_without_the_longitudinal_shift_in_cm⁻¹": 830, "highest_vibration_at_Γ_with_the_longitudinal_shift_in_cm⁻¹": 854}, "notes_on_the_results": {"notes": ["Electronic permittivity ε∞, with the ions held: 4.09 along b, and from 4.15 to 4.48 in the plane of a and c, with a mean of 4.24. Well below the gap and above the vibrations, the mean gives a refractive index of 2.059, and the birefringence is 0.096.", "Born charges in e, as means over directions: La +4.51, Nb +5.54 (principal values +4.74, +5.31 and +6.58), O1 −2.51 (principal values −4.34, −1.99 and −1.19), O2 −2.52 (principal values −3.84, −1.90 and −1.81).", "Static permittivity, with the ions free and the cell held: 13.5 along b, and from 14.8 to 38.0 in the plane of a and c, with a mean of 22.1. Of the 17.9 that the ions add to the mean, 9.10 comes from the vibration at 119 cm⁻¹ (kinetic energy 83% O) and 1.64 from that at 169 cm⁻¹ (81% O and 18% La). The polar vibrations' mean frequency, weighted by what each adds and taken over inverse squares, is 150 cm⁻¹.", "Optical vibrations at Γ, without the longitudinal shift, run from 117 to 830 cm⁻¹, and number 33. The lowest one's kinetic energy is 67% La and 27% Nb, and the highest one's 95% O. With the field that a long polar wave brings, the highest frequency in any direction is 854 cm⁻¹, and that vibration's kinetic energy is 81% O and 18% Nb."]}, "run_times": {"this_calculation": ["Our DFT code, HSE06+D3 DFPT Γ-point phonons with their ground state (12 atoms, 36 k-points): 3.5 min on 16 vCPUs (AMD EPYC).", "Our DFT code, r²SCAN DFPT Γ-point phonons with their ground state, 2 runs (12 atoms): 11 s (60 k-points) and 15 s (36 k-points) on 16 vCPUs.", "Our DFT code, HSE06 single point (12 atoms, 16 k-points): 8 s on 16 vCPUs (AMD EPYC).", "Our DFT code, HSE06 DFPT permittivity and Born charges with their ground state, 2 runs (12 atoms): 2.4 min (16 k-points) and 5.3 min (60 k-points) on 16 vCPUs (AMD EPYC).", "Together these used 3.2 vCPU-hours."]}}